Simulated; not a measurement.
{"formula": "BiBrCl4", "space_group": "C2/c", "property": "orbital make-up of the electronic states", "method": {"name": "r²SCAN+rVV10, with Löwdin's projections of the states", "program": "our DFT code", "known_error": "In our tests on 61 crystals, our DFT code and VASP agreed within 0.05 eV on a centre and 1 point on a share nine times in ten, but another choice of orbitals often changes a share by 10 to 60% of itself, and typically moves a centre by 0.1 eV, or by 0.3 for an early metal's d and 0.7 for a metal's p."}, "notes": ["Our DFT code projects the states on free atoms' orbitals, made orthogonal by Löwdin's method, and our own script averages over energy, so counts and shares are approximate.", "A shell's centre is the mean energy of the middle 80% of its filled states, over all its element's atoms, and its marks are the means around their 10% and 90% points. Its count includes its share of the bonds, so a formally empty shell has one too.", "Energies are from the valence-band top, and states are counted down to −17 eV. A shell may have gaps between its marks, so its centre is a mean and needn't be a level. Weight in a distant band can pull a mark far out, and the centre too.", "The shares of the highest filled and the lowest empty state are means over any states that are degenerate with them. Those within 0.3 eV can differ, since a flatter band nearby can outweigh that state.", "The rest of the states lies in shells that aren't named, such as most elements' outer s, or in no orbital, as between the atoms.", "These states are calculated without spin–orbit coupling, which would split Bi 6p and Br 4p.", "The remaining notes are on the crystal's structure and ground state.", "The gap of a halide in r²SCAN+rVV10 is typically 25 to 35% too narrow, by our tests.", "With spin–orbit coupling a gap in r²SCAN+rVV10 is usually too narrow, so it needn't be nearer the real one than the gap without."], "caution": "The crystal's structure or ground state is in some doubt; see the notes after the results.", "values": {"filled_shells": {"Bi 6s": {"electrons_per_atom": 2.0, "centre_eV": -9.12, "lower_mark_eV": -12.8, "upper_mark_eV": -2.1}, "Bi 6p": {"electrons_per_atom": 1.8, "centre_eV": null, "lower_mark_eV": null, "upper_mark_eV": -2.4}, "Br 4p": {"electrons_per_atom": 4.9, "centre_eV": -1.91, "lower_mark_eV": -4.9, "upper_mark_eV": -0.2}, "Cl 3p": {"electrons_per_atom": 5.3, "centre_eV": -1.92, "lower_mark_eV": -4.1, "upper_mark_eV": -0.5}}, "shares_within_0.3_eV_of_the_valence_band_top_percent": {"Cl 3p": 58, "Br 4p": 37, "Bi 6s": 4, "the rest": 1}, "shares_within_0.3_eV_of_the_conduction_band_bottom_percent": {"Br 4p": 48, "Cl 3p": 45, "Bi 6p": 1, "the rest": 5}, "shares_of_the_highest_filled_state_percent": {"Cl 3p": 63, "Br 4p": 30, "Bi 6s": 7}, "shares_of_the_lowest_empty_state_percent": {"Br 4p": 47, "Cl 3p": 43, "Bi 6p": 4, "the rest": 6}}, "structure": {"cell": {"a": 5.958, "b": 19.377, "c": 6.662, "beta": 92.75}, "sites": [["Bi", "4e", 0, 0.0615, 0.25], ["Br", "4e", 0, 0.6639, 0.25], ["Cl", "8f", 0.2564, 0.036, 0.5958], ["Cl", "8f", 0.1887, 0.1616, 0.0045]], "relaxed_in": "r²SCAN+rVV10", "starting_structure": "a calculated one from the Alexandria database"}, "ground_state": {"method": "r²SCAN+rVV10", "program": "our DFT code", "energy_above_hull_meV_per_atom": 56, "magnetic_order": "none"}, "notes_on_the_results": {"notes": ["Part of Bi 6p lies far down, among the s bands, which pull its lower mark down to −14.6 eV, and can pull its centre too, which comes out at −4.83 eV, so neither is given as a value.", "The remaining notes are on the crystal's structure and ground state.", "The crystal's relaxation moved far from the starting structure."]}, "run_times": {"this_property": ["Our DFT code, r²SCAN+rVV10 single point with density of states (12 atoms, 100 k-points, 900-point k-mesh for the density of states): 72 s on 16 vCPUs (Intel Xeon)."]}}